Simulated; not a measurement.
{"formula": "Mn4B2S6O25", "space_group": "P-3", "property": "refractive index and optical absorption", "method": {"name": "r²SCAN+U by independent particles, moved to HSE06's gap, without excitons, local fields, phonons or spin–orbit coupling", "program": "dft", "known_error": "We have no test on magnets, and in our tests on 54 other crystals with direct gaps over 1.2 eV, it missed the refractive index measured below the gap by 3% on average."}, "notes": ["In a magnet one shift for all transitions is crude, and those within an ion's own shell, which colour many such crystals, are missing.", "The onsets share the error of HSE06's gap. We have no test on such salts of divalent manganese, and in our tests on ten ionic halides without moments, to which it gave 4 to 6 eV, HSE06 was 1.1 to 2.6 eV narrower than the measured band gap.", "Coordinates of k are in the reciprocal axes of the conventional cell.", "The remaining notes are on the crystal's structure and ground state.", "In our tests on oxides of divalent Mn or Ni, the gap in r²SCAN with a U was mostly too narrow, by up to 1.8 eV.", "r²SCAN+U can choose the wrong magnetic order, or give one to a crystal that really has none."], "values": {"refractive_index_at_long_wavelengths": 1.63, "electronic_permittivity": 2.65, "refractive_index_at_589_nm": 1.64, "refractive_index_at_589_nm_by_polarisation": {"across c": 1.63, "along c": 1.65}, "birefringence_at_long_wavelengths": 0.021, "birefringence_at_589_nm": 0.022, "abbe_number": 74, "onset_of_direct_absorption_at_1_per_μm_eV": 6.7, "onset_above_band_gap_eV": 0.1, "onset_of_direct_absorption_at_10_per_μm_eV": 8.0, "direct_absorption_at_589_nm_per_μm": 0, "efficiency_of_an_ideal_solar_cell_0.5_μm_thick_by_direct_absorption_percent": 0.0}, "structure": {"cell": {"a": 8.132, "c": 7.786}, "sites": [["Mn", "2d", "1/3", "2/3", 0.0441], ["Mn", "2d", "1/3", "2/3", 0.4571], ["B", "2c", 0, 0, 0.1738], ["S", "6g", 0.0387, 0.345, 0.7509], ["O", "1a", 0, 0, 0], ["O", "6g", 0.0605, 0.87, 0.2535], ["O", "6g", 0.1178, 0.6109, 0.2506], ["O", "6g", 0.1502, 0.4146, 0.9082], ["O", "6g", 0.1535, 0.418, 0.5963]], "relaxed_in": "r²SCAN+U (U = 1.7 eV on Mn)", "starting_structure": "a calculated one from the Open Quantum Materials Database"}, "ground_state": {"method": "r²SCAN+U", "program": "dft", "energy_above_hull_meV_per_atom": 0, "magnetic_order": "ferrimagnetic"}, "notes_on_the_results": {"notes": ["Every transition is moved up by 1.17 eV, which makes the least direct gap 6.62 eV, as in HSE06. That is also its band gap, to within 0.02 eV.", "The transition across r²SCAN+U's least direct gap, at a point near k = (0.13, 0, 0.33), is forbidden or nearly so: its Kane energy 2|p|²/m is under 0.01 eV. The first transition at that point whose mean Kane energy is 1 eV or more lies 1.96 eV higher.", "The polarisations' onsets lie close together: their spread, from where one reaches 1 per μm to where all do, is 0.07 eV.", "Up to 14 eV, the mean ε₂, smoothed, has peaks of 0.26 at 6.9 eV and 3.3 at 11.0 eV.", "The remaining notes are on the crystal's structure and ground state.", "Its opposed Mn moments are equal, as in an antiferromagnet, and it counts as ferrimagnetic only because no symmetry relates their sites."]}, "run_times": {"this_property": ["HSE06 single point with band energies (37 atoms, 12 k-points, bands at 3 k-points, spin-polarised): 2.0 min on 16 vCPUs (AMD EPYC).", "r²SCAN+U single point with independent-particle optics, 2 runs (37 atoms, 96 k-points, spin-polarised): 62 s (1 k-point for the optics, 86 empty bands) and 25 min (121 empty bands) on 16 vCPUs (AMD EPYC).", "Together these used 7.5 vCPU-hours."]}}